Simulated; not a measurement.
{"formula": "YNiAs2", "space_group": "P4/nmm", "property": "orbital make-up of the electronic states", "method": {"name": "r²SCAN, with Löwdin's projections of the states", "program": "our DFT code", "known_error": "In our tests on 61 crystals, our DFT code and VASP agreed within 0.05 eV on a centre and 1 point on a share nine times in ten, but another choice of orbitals often changes a share by 10 to 60% of itself, and typically moves a centre by 0.1 eV, or by 0.3 for an early metal's d and 0.7 for a metal's p."}, "notes": ["Our DFT code projects the states on free atoms' orbitals, made orthogonal by Löwdin's method, and our own script averages over energy, so counts and shares are approximate.", "A shell's centre is the mean energy of the middle 80% of its filled states, over all its element's atoms, and its marks are the means around their 10% and 90% points. Its count includes its share of the bonds, so a formally empty shell has one too.", "Energies are from the Fermi level, and states are counted down to −12 eV, or −17 for Y 4d, As 4s and As 4p. A shell may have gaps between its marks, so its centre is a mean and needn't be a level. Weight in a distant band can pull a mark far out, and the centre too.", "Densities of states are of both spins, and are converged to about 5%, except beside narrow peaks and in dips. Those at the Fermi level are averaged over about 0.1 eV, so beside a steep edge they take in its tail.", "The rest of the states lies in shells that aren't named, such as most elements' outer s, or in no orbital, as between the atoms. Most metals' empty p shells aren't projected on, so their neighbours' counts and shares take in part of that weight.", "The d shell of Y is wide enough to take in part of the neighbours' states, so its weight in the filled states and at the Fermi level can be too high."], "structure": {"origin_choice": 2, "cell": {"a": 3.933, "c": 9.444}, "sites": [["Y", "2c", 0.25, 0.25, 0.2603], ["Ni", "2a", 0.75, 0.25, 0], ["As", "2b", 0.75, 0.25, 0.5], ["As", "2c", 0.25, 0.25, 0.8622]], "relaxed_in": "r²SCAN", "starting_structure": "a calculated one from the Alexandria database"}, "values": {"filled_shells": {"Y 4d": {"electrons_per_atom": 2.2, "centre_eV": null, "lower_mark_eV": null, "upper_mark_eV": -0.4}, "Ni 3d": {"electrons_per_atom": 8.9, "centre_eV": -2.04, "lower_mark_eV": -4.0, "upper_mark_eV": -0.6}, "As 4s": {"electrons_per_atom": 1.6, "centre_eV": -11.43, "lower_mark_eV": -12.9, "upper_mark_eV": -6.6}, "As 4p": {"electrons_per_atom": 3.6, "centre_eV": -3.7, "lower_mark_eV": -6.2, "upper_mark_eV": -1.1}}, "states_at_the_fermi_level_per_eV_per_atom": 0.77, "mean_states_per_eV_per_atom_in_ranges_from_the_fermi_level": {"−1.5 to 0 eV": 0.67, "−0.3 to 0 eV": 0.76, "0 to 0.3 eV": 0.52, "0 to 1.5 eV": 0.3}, "shares_at_the_fermi_level_percent": {"Ni 3d": 43, "As 4p": 31, "Y 4d": 20, "As 4s": 2, "the rest": 4}, "states_at_the_fermi_level_per_eV_per_atom_of_its_element": {"Y 4d": 0.63, "Ni 3d": 1.35, "As 4s": 0.03, "As 4p": 0.48}}, "ground_state": {"method": "r²SCAN", "program": "our DFT code", "energy_above_hull_meV_per_atom": 97, "magnetic_order": "none"}, "notes_on_the_results": {"notes": ["Part of Y 4d lies far down, among the s bands, which pull its lower mark down to −10.0 eV, and can pull its centre too, which comes out at −3.21 eV, so neither is given as a value.", "Within 1.5 eV of the Fermi level the density of states, per eV and atom and averaged over about 0.1 eV, is highest (1.46) at the lower end of that range. Within 1.5 eV of the Fermi level it is lowest (0.15) at +1.15 eV."]}, "run_times": {"this_property": ["Our DFT code, r²SCAN single point with density of states (8 atoms, 324 k-points, 2,023-point k-mesh for the density of states): 17 s on 16 vCPUs (AMD EPYC)."]}}